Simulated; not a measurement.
{"formula": "La2Te5", "space_group": "Cmcm", "property": "Seebeck coefficient against doping and temperature", "of": {"carriers": "holes"}, "method": {"name": "Boltzmann equation at a constant relaxation time, on r²SCAN's bands with spin–orbit coupling and without rVV10", "program": "The DFT code and BoltzTraP2 26.3.1", "known_error": "In our tests on six undoped semimetals at 300 K, it had the wrong sign in four, and missed the measured coefficients by 9 to 177 μV/K. In later tests with the DFT code on ScAs and WSi₂, whose bands overlap by over 1 eV, it had the right signs, and missed their small coefficients by up to 7 μV/K. Our only test on a doped crystal whose bands overlap by over 0.1 eV in r²SCAN was Cu₃SbSe₄, which is really a semiconductor, and there it missed measured coefficients by up to 340 μV/K."}, "notes": ["Each mass is that of one parabolic band with as many holes and the same conductivity or Seebeck coefficient. Those are of the holes alone, and count the undoped crystal's own among them. The Seebeck mass is null where no such band was found.", "While one sign of carrier conducts, the coefficient depends on how the relaxation time changes with energy, and not on its length. The second set of values has scattering in proportion to the density of states, which in doped crystals missed measurements by more, nearly always falling short, and sometimes had the wrong sign. Among undoped semimetals it had the measured sign in CoSi, NbP, NbAs, TaAs and ScAs, but on r²SCAN's bands not in Fe₂VAl.", "Doping only moves the Fermi level in the static crystal's bands, which is crude at 10²¹ per cm³. Phonon drag and polarons are left out, and whether the crystal can be so doped or so heated isn't calculated."], "caution": "Some of these results are doubtful; see the notes after them.", "structure": {"cell": {"a": 4.455, "b": 45.091, "c": 4.476}, "sites": [["La", "4c", 0, 0.0979, 0.25], ["La", "4c", 0, 0.3081, 0.25], ["Te", "4c", 0, 0.1734, 0.25], ["Te", "4c", 0, 0.3809, 0.25], ["Te", "4c", 0, 0.5413, 0.25], ["Te", "4c", 0, 0.7501, 0.25], ["Te", "4c", 0, 0.9588, 0.25]], "relaxed_in": "r²SCAN+rVV10", "starting_structure": "a calculated one from the Materials Project"}, "values": {"seebeck_coefficient_microvolt_per_K": null}, "ground_state": {"method": "r²SCAN+rVV10", "program": "dft", "energy_above_hull_meV_per_atom": 0, "magnetic_order": "none"}, "notes_on_the_results": {"notes": ["The interpolation misses further points by about 19 meV, which is more than our check allows. So the figures are only a guide, and aren't counted as this crystal's values.", "The undoped crystal's own electrons and holes change the coefficient by 10 μV/K or more up to 10²¹ per cm³ at 300 K, up to 10²¹ at 600 K and up to 10²¹ at 900 K, and the second set's often at heavier doping and lower temperature too. Those values, of which some even have their sign reversed, hang on the overlap, and on giving electrons and holes the same relaxation time. r²SCAN can close a real gap.", "The bands have an overlap of 2.96 eV, against an overlap of 2.96 eV without spin–orbit coupling. A narrow gap or an overlap can change much with the method, and these results with it. r²SCAN puts empty f bands too low and filled ones too high, so these results would be unreliable if the narrow f bands of La lay near a band edge, which this calculation doesn't tell.", "Within 0.3 eV of their top, the valence bands have maxima at a point near k = (0.49, 0.99, 0.46) (2 valleys). Here k is in the reciprocal axes of the conventional cell. Valleys with a barrier of under 15 meV between them count as one.", "BoltzTraP2 interpolated the bands from 721 k-points that symmetry leaves distinct, and misses further points in and around the overlap by about 19 meV.", "If the real crystal has a gap, even HSE06 may leave it too narrow or closed, since the structure was relaxed without one, which can move the bonds that set it.", "The undoped values hang on the overlap, and the coefficient above all on the assumption that electrons and holes have the same relaxation time. At 600 and 900 K the two sets disagree even in its sign, so the bands alone don't settle it.", "The values without an axis are for grains of all orientations side by side. It can conduct under 5% as well along b as it does at best, so the coefficient there is of little use, and a few carriers of the other sign can set it.", "No doping that was calculated gives the coefficient the carriers' own sign, so they have no power factor."]}, "run_times": {"this_property": ["r²SCAN single point (14 atoms, 25 k-points): 7 s on 4 vCPUs (AMD EPYC).", "r²SCAN single point (14 atoms, 432 k-points): 18 s on 16 vCPUs (AMD EPYC).", "r²SCAN single point with band energies (14 atoms, 140 k-points, bands at 162 k-points): 24 s on 16 vCPUs (AMD EPYC).", "r²SCAN+SOC single point with band energies, 7 runs (14 atoms, 135 k-points): from 68 s (bands at 36 k-points) to 2.2 min (bands at 133 k-points) on 16 vCPUs (AMD EPYC), summing to 13 min.", "BoltzTraP2, band interpolation and Boltzmann transport (14 atoms, 31 bands, 721 irreducible k-points): 41 s on 4 vCPUs (AMD EPYC).", "BoltzTraP2, band interpolation and search for valleys (14 atoms, 31 bands, 721 irreducible k-points): 22 s on 4 vCPUs (AMD EPYC).", "Together these used 3.8 vCPU-hours."]}}